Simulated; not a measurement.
{"formula": "Mg2GeSe4", "space_group": "I-42m", "property": "spin–orbit splittings at the band edges", "method": {"name": "r²SCAN with spin–orbit coupling", "program": "dft", "known_error": "In our tests on 11 semiconductors with no atom heavier than tellurium, r²SCAN's split-off energies were typically 5% under the measured ones (in Carrier and Wei, arXiv:cond-mat/0403409), while its gaps are usually too narrow, and its spin splittings have had only one test against measurement (Sakano et al., arXiv:1205.3005)."}, "notes": ["The bands, and so the gap, were made self-consistent with spin–orbit coupling, with no atom moved.", "Coordinates of k are in the reciprocal axes of the conventional cell.", "The remaining notes are on the crystal's structure and ground state.", "The gap in r²SCAN+rVV10 is typically 20 to 30% too narrow, by our tests."], "caution": "The crystal's structure or ground state is in some doubt; see the notes after the results.", "structure": {"cell": {"a": 6.124, "c": 10.111}, "sites": [["Mg", "4d", 0, 0.5, 0.25], ["Ge", "2a", 0, 0, 0], ["Se", "8i", 0.2382, 0.2382, 0.113]], "relaxed_in": "r²SCAN+rVV10", "starting_structure": "a calculated one from the Alexandria database"}, "values": {"r²SCAN_gap_without_the_coupling_eV": 2.41, "r²SCAN_gap_with_the_coupling_eV": 2.36, "valence_top_at": "near k = (0.04, 0, 0)", "conduction_bottom_at": "zone-boundary point k = (0, 0, 1)", "valence_spin_splitting_meV": 24, "valence_spin_splitting_coefficient_α_eV_Å": 0.27, "conduction_spin_splitting_meV": 0, "conduction_spin_splitting_coefficient_α_eV_Å": "under 0.05"}, "measured": ["Measured on Mg2GeSe4 (orthorhombic, Pnma): band gap 2.02 eV (single crystal)."], "ground_state": {"method": "r²SCAN+rVV10", "program": "dft", "energy_above_hull_meV_per_atom": 58, "magnetic_order": "none"}, "notes_on_the_results": {"notes": ["Without the coupling, neither edge is a threefold level that lies clear of the other bands, so no split-off energy is given.", "Spins at the valence edge: the band's two branches lie 24 meV apart. The edge lies 0.043 Å⁻¹ from Γ, where time reversal makes them meet, and 5.4 meV higher than the band there. Near Γ they part by 2αk, with a linear coefficient α of 0.27 eV Å across [0 0 1] and next to nothing along it. The spins turn the opposite way to k as k goes round the point, in Dresselhaus's pattern. Their component along any one axis makes up at most 50% of their squared length, with each direction of k weighted by its splitting squared. Rashba's pattern makes up 0% of the spins' squared length, with the same weights.", "Spins at the conduction edge: the band's two branches lie within 1 meV of each other. Near the zone-boundary point k = (0, 0, 1) they have no splitting that is linear in k, or one with a coefficient under 0.05 eV Å. The fit gives about 0.037, which is too small to be resolved here.", "The remaining notes are on the crystal's structure and ground state.", "The crystal lies 58 meV per atom above another structure of this formula, one from the Materials Project in space group Pnma."]}, "run_times": {"this_property": ["r²SCAN single point, 2 runs (7 atoms): 6 s (75 k-points) and 10 s (200 k-points) on 4 vCPUs (AMD EPYC).", "r²SCAN single point with band energies, 2 runs (7 atoms, 75 k-points): 9 s (bands at 19 k-points) and 10 s (bands at 34 k-points) on 4 vCPUs (AMD EPYC).", "r²SCAN+SOC single point with band energies (7 atoms, 75 k-points, with a search for the band edges over many further k-points): 16 s on 16 vCPUs (AMD EPYC).", "Together these used 6.6 vCPU-minutes."]}}